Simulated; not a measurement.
{"formula": "Eu3Mg5Ge5", "space_group": "Pnma", "property": "Mössbauer parameters", "of": {"nucleus": "151Eu"}, "method": {"name": "r²SCAN", "program": "dft", "known_error": "In our tests its isomer shifts missed 26 measured ones by 1.3 mm/s on average, of a range of 14."}, "notes": ["The parameters are for atoms at rest. Velocities are for the γ ray of 21.54 keV. The coupling is eQVzz, for the ground level's tabulated quadrupole moment Q of +903 mb (Stone, IAEA, INDC(NDS)-0833, 2021). A site's number counts its element's sites in the structure's order.", "The isomer shift is against EuF₃, from the density at the nucleus by a straight line that is fitted to the measured shifts of 26 sites. It spreads the shifts of Eu(II) about half as widely again as they are measured. For Eu(III) it has held only in oxides and a fluoride. Beside Cl and Br, r²SCAN left that ion partly divalent, and its shift 4 mm/s too low. We haven't compared this nucleus's calculated couplings with measured ones.", "Spin–orbit coupling is left out, which can move the gradients at and beside Eu. In our tests it moved some heavy elements' by next to nothing, and Bi's in Bi₂Se₃ by over half.", "The gradients are those of the magnetic state, whose order, uneven filling of the orbitals or slight distortion can give a site a gradient or an asymmetry that the structure's symmetry forbids.", "In a metal, Eu that is really trivalent or of intermediate valence can come out too nearly divalent, with a shift that is several mm/s too low.", "The remaining notes are on the crystal's structure and ground state.", "r²SCAN puts Eu's filled 4f levels too high, which narrows the gap of a compound of divalent Eu or closes it, and its volume can be 5% too small.", "r²SCAN can choose the wrong magnetic order in a metal."], "structure": {"cell": {"a": 14.447, "b": 4.484, "c": 18.326}, "sites": [["Eu", "4c", 0.0884, 0.25, 0.1546], ["Eu", "4c", 0.2907, 0.25, 0.9901], ["Eu", "4c", 0.3643, 0.25, 0.1924], ["Mg", "4c", 0.0237, 0.25, 0.439], ["Mg", "4c", 0.0531, 0.25, 0.9566], ["Mg", "4c", 0.2647, 0.25, 0.7757], ["Mg", "4c", 0.3363, 0.25, 0.372], ["Mg", "4c", 0.4623, 0.25, 0.8114], ["Ge", "4c", 0.0788, 0.25, 0.8098], ["Ge", "4c", 0.0873, 0.25, 0.5758], ["Ge", "4c", 0.1503, 0.25, 0.3278], ["Ge", "4c", 0.2558, 0.25, 0.6219], ["Ge", "4c", 0.3685, 0.25, 0.5176]], "relaxed_in": "r²SCAN", "starting_structure": "a calculated one from the Materials Project"}, "values": {"sites": {"Eu1": {"isomer_shift_mm_per_s": -10.6, "quadrupole_coupling_mm_per_s": -5.6, "Vzz_1e21_V_per_m2": -4.46, "asymmetry": 0.37, "Vzz_axis": "at 45° to its shortest bond (to Ge)"}, "Eu2": {"isomer_shift_mm_per_s": -11.1, "quadrupole_coupling_mm_per_s": 6.77, "Vzz_1e21_V_per_m2": 5.39, "asymmetry": 0.56, "Vzz_axis": "at 66° to its shortest bond (to Ge)"}, "Eu3": {"isomer_shift_mm_per_s": -8.9, "quadrupole_coupling_mm_per_s": 16.15, "Vzz_1e21_V_per_m2": 12.9, "asymmetry": 0.02, "Vzz_axis": "at 69° to its shortest bond (to Ge)"}}, "mean_isomer_shift_mm_per_s": -10.2}, "ground_state": {"method": "r²SCAN", "program": "dft", "energy_above_hull_meV_per_atom": 0, "magnetic_order": "ferromagnetic"}, "notes_on_the_results": {"notes": ["No hyperfine field is given, since in our tests at Eu and Gd its contact part was 3 to 8 times the whole measured field."]}, "run_times": {"this_property": ["r²SCAN single point with electric field gradients, 2 runs (52 atoms, spin-polarised): 16 min (108 k-points) and 22 min (60 k-points) on 16 vCPUs (Intel Xeon)."]}}